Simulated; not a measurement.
{"fragment": "RhCl2", "formula": "RhCl2", "covered_by": "I*, 5 in the cell, or 4.9 a nm²", "face": "RhAl(110)", "about": "Part of a network of reactions for the thermal atomic layer deposition of RhAl on itself. The slab was cut from the crystal at rev-vdW-DF2's lattice (a = 2.990 Å), and is 6.4 Å thick, with its lowest 50% of atoms held and Al and Rh outermost. In rev-vdW-DF2 it had the lowest surface energy of 8 endings of 5 low-index faces that aren't polar, each in its smallest cell, at chemical potentials midway between those of the film's equilibria with its two neighbouring solids. In rev-vdW-DF2's tests of this slab with Cl, CO and an adatom, a finer k-mesh than the energies' moved an energy of adsorption by up to 0.04 eV (2.3%), a wider cell (where the site was the same) by 0.009 eV (0.5%), and more held layers by 0.06 eV (3.7%), where the percentages are of those energies' mean size.", "method": "Plane-wave PAW DFT in our DFT code. rev-vdW-DF2 made the structures and vibrations, from starts that learned potentials proposed, and r²SCAN+rVV10, optB88-vdW and RPBE are single points on those structures. optB88-vdW is close kin to rev-vdW-DF2, so their agreement shows little. RPBE has no dispersion, so it binds large fragments too weakly, to the slab and to each other. A star marks what is adsorbed. Energies are electronic, with no zero-point energy unless they say so. PET-MAD ran with D3 dispersion. The slab is Al32Rh32, with its lowest 32 atoms held, in a cell of 1.01 nm² by 22.5 Å, with a dipole correction. Its k-mesh is 2×2 shifted for structures and 3×3 for energies, which are extrapolated from a Gaussian smearing of 0.2 eV. Each energy had a search for lower electronic states. rev-vdW-DF2's also tested for a magnet, and the other methods have spin only where it found one. In a bond or a structure the slab's atoms are marked (s) and the layer's (l), and z is from the slab's highest atom under the layer alone. Atoms count as bonded within 1.22 times the sum of their covalent radii plus 0.1 Å, and hollows of different stacking aren't told apart. Wavenumbers are with the slab held still, so by the reduced mass the stretch of a bond to one of its atoms is too low, by up to about half where that atom is much the lighter. The layer is held still too, so the stretch of a heavy atom's bond to one of its light atoms can be several times too low. The layer's copies are spectators, and whatever the equation names is added to them. Every structure has that same count, which stay whole on the slab but are arranged anew, and its energy is taken against the layer alone, as its own search arranged it, which needn't be the lowest way. What is added can squeeze the spectators into the rest of a small cell, which can cost more than on a wide face at this coverage. Only a metal atom that is added, bare or in a complex, may bond to spectators, and not if one of its ligands is their like. Any other bond to one counts as another species, and so as another step. Whether such a layer would form, or last at a process's temperature, isn't tested here.", "the_layer_alone_in_rev-vdW-DF2": {"copies_by_their_bonds": {"I to 1 Al and 2 Rh": 3, "I to 1 Al and 1 Rh": 2}}, "known_errors": ["Against 9 binding energies of H, O and small molecules on Ru, Rh and Ir, derived from measurements, the mean absolute error was 0.33 eV (29% of the mean size) in rev-vdW-DF2, 0.49 (43%) in r²SCAN+rVV10, 0.33 (29%) in optB88-vdW and 0.29 (25%) in RPBE. In rev-vdW-DF2, all of them were too strong. RPBE's error is mostly that of NH₃ and two alkanes, which it binds too weakly or not at all. In rev-vdW-DF2, 7 differences between them of over 0.2 eV (0.61 on average) were 25% off, and 100% had the right sign. So rev-vdW-DF2 missed our pass mark (0.2 eV and 25%, with differences under 50% off and 85% right in sign). Trends between faces are barely tested. No measured case had a halogen, a precursor or a large ligand, or was on Mo or a compound.", "In all 26 whole reactions that were checked against tabulated enthalpies (of metal halides, carbonyls and RuO₄), all four methods put the way from the gaseous precursor to the film too far uphill, by a mean 1.6 to 1.9 eV a molecule (47% to 57% of the mean size). Their spread doesn't show this error, and how it's shared among the steps is unknown.", "That check is of clean faces. Among spectators only two values were checked, water's binding among O on Ru and CO's barrier to burning among O on Rh (with 0.44 of a layer, against the measured 0.5), and the mean absolute error was 0.18 eV (20% of the mean size) in rev-vdW-DF2, 0.33 (37%) in r²SCAN+rVV10, 0.18 (21%) in optB88-vdW and 0.27 (30%) in RPBE. These are too few for a pass.", "A lower arrangement may exist. A fragment that is no step's reactant has seldom had such a start.", "Of 161 random states and tops on covered faces, a search twice as long from another seed found one lower by over 0.1 eV for 29 (18%), by 1.12 eV at most, and only a higher one for 25. It found one for 1 of the 2 that had none.", "In 14 random cases with no spin in the narrower cells, VASP's r²SCAN+rVV10 gave the saddles' heights over their two ends within 0.008 eV of this program's on average (1.0% of their mean size), and 0.04 eV at worst."], "search": "The learned potential PET-MAD relaxed 72 starts, and then 32 changes to the lowest. Some were set aside, as it broke up (7 starts). Another learned potential relaxed the lowest again. DFT relaxed 4 of the proposed structures.", "reaction": "Rh(solid) + 2 HCl(g) → RhCl2* + H2(g)", "its_energy_eV": {"covered": {"rev-vdW-DF2": -0.68, "r²SCAN+rVV10": -0.74, "optB88-vdW": -0.87, "RPBE": 0.38, "range": "1.25 eV, 187% of their mean size (0.19 eV without RPBE)", "signs": "differ, but only by RPBE's"}, "clean": {"rev-vdW-DF2": -1.64, "r²SCAN+rVV10": -1.85, "optB88-vdW": -1.78, "RPBE": -0.96}}, "rise_from_the_clean_face_eV": {"rev-vdW-DF2": 0.96, "r²SCAN+rVV10": 1.11, "optB88-vdW": 0.9, "RPBE": 1.35, "range": "0.45 eV, 42% of their mean size (0.21 eV without RPBE)", "signs": "agree"}, "in_rev-vdW-DF2": {"bonded": "Rh to 1 Al and 1 Rh; Cl to 1 Al; Cl to 1 Rh; Rh to a spectator's I (×2)", "bonded_on_the_clean_face": "Rh to 2 Al and 2 Rh; Cl to 1 Rh (×2)", "bonds_to_the_slab_Å": {"Rh1–Al(s)": [2.49], "Rh1–Rh(s)": [2.93], "Cl2–Al(s)": [2.33], "Cl3–Rh(s)": [2.51]}, "own_bonds_Å": {"Rh1–Cl2": 2.36, "Rh1–Cl3": 2.33}, "bader_charge_e": -1.15, "bader_charges_e": {"Rh1": -0.03, "Cl2": -0.66, "Cl3": -0.46}, "work_function_eV": {"the_layer_alone": 4.95, "with_it": 5.03}, "to_the_nearest_spectators_Å": ["Rh1–I(l) 2.65", "Rh1–I(l) 2.67", "Cl2–I(l) 3.49"], "structure_Å": "Rh1 0.00 0.00 2.21; Cl2 -0.79 -2.20 2.54; Cl3 0.65 2.24 2.23; Al(s) 0.90 0.07 -0.11; Rh(s) -1.70 0.12 -0.18; Al(s) -0.80 -2.33 0.22; Rh(s) 0.09 2.54 -0.20; I(l) -2.52 0.76 2.54; I(l) 2.54 -0.84 2.28; I(l) 1.34 -4.96 2.29"}, "run_times": ["a search for a fragment's layers with the learned potential PET-MAD (74 atoms): 1,069 s on 16 vCPUs (AMD EPYC).", "anneals by molecular dynamics, and relaxations with a learned potential, and not DFT (69 atoms): 113 s on one shared H100.", "relaxations with a learned potential, and not DFT, 2 runs (69 to 72 atoms): 1 s each on one shared H100.", "rev-vdW-DF2 relaxation of a slab in our DFT code, 9 runs (69 to 72 atoms): 44 to 123 s each on 16 vCPUs (AMD EPYC, Intel Xeon).", "rev-vdW-DF2 single point on a slab in our DFT code, with a search for lower electronic states, 4 runs (69 to 72 atoms): 41 to 260 s each on 16 vCPUs (AMD EPYC, Intel Xeon).", "a search for a fragment's poses with the learned potential PET-MAD (67 atoms): 175 s on 16 vCPUs (AMD EPYC).", "a search for a fragment's poses among spectators with the learned potential PET-MAD (72 atoms): 215 s on 16 vCPUs (Intel Xeon).", "r²SCAN+rVV10 single point on a slab in our DFT code, with a search for lower electronic states, 2 runs (69 to 72 atoms): 113 to 222 s each on 16 vCPUs (AMD EPYC, Intel Xeon).", "optB88-vdW single point on a slab in our DFT code, with a search for lower electronic states, 2 runs (69 to 72 atoms): 37 to 69 s each on 16 vCPUs (AMD EPYC, Intel Xeon).", "RPBE single point on a slab in our DFT code, with a search for lower electronic states, 2 runs (69 to 72 atoms): 27 to 42 s each on 16 vCPUs (AMD EPYC, Intel Xeon).", "rev-vdW-DF2 force constants of an adsorbate by finite differences in our DFT code (72 atoms): 233 s on 16 vCPUs (AMD EPYC)."]}